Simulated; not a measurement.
{"material": "amorphous SiO₂/largely crystalline HfO₂ with an oxide layer of 75% Zr and 25% Pm", "family": "dipole layers between amorphous silica and largely crystalline hafnia", "design": {"dopant": "Zr", "codopant": "Pm", "share": 25}, "added_cations_1e14_per_cm2": {"Pm": 1.81, "Zr": 5.44}, "method": "Learned potentials made this structure. NEP89 quenched the two films, and PET-MAD relaxed them, and then, with every mass set to 25 u, melted the middle of the stack at 5000 K, held it at 3200 K for 4.5 ps, cooled it to 1400 K in 9 ps and then to 100 K, and relaxed it. r²SCAN in our DFT code at 500 eV (PAW, Γ point, dipole correction) then relaxed it for up to 12 steps, towards 0.12 eV/Å. Atoms tagged 0 stayed where the potentials put them, and those tagged 2 moved as one body. The undoped stacks' and crystalline oxides' values were calculated beforehand in our DFT code, with the same PAW files. A threshold shift is the vacuum step of a blank, which is the same stack with a layer of HfO₂, less this stack's. The learned potential is poor for open 4f shells, so it melted La in place of Pm, and only the DFT relaxation tells the two apart. There Pm is trivalent, with its 4f electrons held in the core, so their levels are left out of the gap.", "check_against_measurements": "This method missed its check: for six elements, differences between mean shifts were 0.32 V off, where 0.25 was allowed and predicting no change gives 0.44. That supports a large change's direction, and not its size. The other quantities are unchecked. No measured shift was compared for Pm. No measured shift was compared for Zr.", "limits": "There is no silicon channel, gate metal or fixed charge, and the layer was put at the interface by hand. The potentials have no explicit long-range electrostatics. PET-MAD's energies favour large dipoles more than r²SCAN's do, so it probably exaggerates differences between layers. The slab's free faces can set its gap. The melt's height is fixed by an assumed volume for each oxide, which the added thickness mostly repeats.", "note": "This is one small glass. Its step scatters from glass to glass by 0.6 to 1.2 V, depending on the layer, so only the mean of many is a prediction. A state's shares are as our DFT code divides it among the atoms, and another division would give other shares.", "caution": "Some of these results are doubtful; see the notes after them.", "zero_of_the_shifts": "The blank only adds HfO₂ to HfO₂, which should shift nothing, yet its vacuum step lies 0.26 ± 0.05 V from that of the stack with no layer, for an unknown cause. So the zero of these shifts is unsure by about that much, and those from the blank were mostly more negative than the measured ones. This layer's mean shift is negative from the blank and positive from the stack with no layer, so the calculation doesn't show which way it moves a threshold.", "threshold_shift_of_all_cells_V": {"mean": -0.224, "standard_error": 0.069, "cells": 126, "mean_from_the_stack_with_no_layer": 0.037}, "r2SCAN": {"vacuum_step_hafnia_less_silica_eV": -2.053, "slab_gap_eV": 3.915, "highest_filled_state_shares": {"O": 0.96, "Si": 0.02, "Hf": 0.0, "Pm": 0.01, "Zr": 0.01}, "lowest_empty_state_shares": {"O": 0.39, "Si": 0.0, "Hf": 0.61, "Pm": 0.0, "Zr": 0.0}, "threshold_shift_V": 0.591, "largest_force_left_eV_per_angstrom": 0.095, "dopants": {"Pm": {"effective_coordination_number": 5.09, "oxygen_bond_angstrom": 2.353, "share_of_its_oxygens_on_Si": 0.45, "share_of_its_oxygens_on_Hf": 0.18}, "Zr": {"effective_coordination_number": 5.01, "oxygen_bond_angstrom": 2.07, "share_of_its_oxygens_on_Si": 0.32, "share_of_its_oxygens_on_Hf": 0.41}}, "Si_O_Si_bridges": 42, "oxygens_on_one_Si": 12, "O_O_bonds": 0}, "structure_from_the_learned_potentials": {"cell_angstrom": [10.5, 10.5, 29.0], "elements": "O Si O O O O O O O O O O O Si Si Si O O Si Si O O O O Si Si O Si Si O Si O Si O O O O Si O Si Si O O O Si O O O O O Si O O O O O O O Si O Si O Si O O Si Si Si Si O O O Hf O O Hf Hf O O O O O O O O O O O O Hf O O O Hf O Hf O O O O O O Hf O Hf O O Hf Hf Hf O O Hf O O O Hf Hf O O O O Hf O Hf Hf O Hf O Hf O Hf O O Hf Hf O O O Hf O O O Hf O O Pm O O Zr O Zr O O O O O Zr Zr O Zr Pm O O O Zr O", "tags": "01100111000100001100110111110001100100111000001010010110000111100011001111121122222111212221111211212221112211212222112211212122112221122211121211111111111111111111111", "positions_angstrom": [[9.02, 7.674, 5.979], [0.151, 5.413, 13.957], [3.54, 7.339, 10.407], [6.569, 7.898, 8.588], [5.704, 0.952, 7.63], [2.471, 1.237, 12.35], [2.173, 6.621, 18.685], [2.603, 1.771, 9.604], [7.184, 9.766, 6.041], [5.627, 4.313, 5.413], [6.888, 3.154, 7.297], [1.172, 3.132, 11.438], [9.786, 10.264, 5.938], [10.114, 6.482, 6.317], [3.222, 9.884, 6.259], [6.782, 3.162, 5.669], [0.967, 6.819, 14.206], [10.387, 9.816, 11.761], [4.653, 4.762, 6.678], [9.652, 3.538, 5.953], [5.8, 6.187, 10.358], [0.99, 7.67, 10.678], [3.261, 10.345, 7.811], [5.859, 2.609, 9.696], [5.077, 4.338, 16.473], [2.125, 6.834, 9.862], [1.947, 9.899, 10.089], [8.912, 9.09, 11.909], [9.175, 4.836, 8.575], [6.327, 1.685, 5.178], [5.993, 0.391, 6.106], [6.836, 10.17, 9.749], [1.332, 9.11, 11.364], [0.166, 2.249, 5.812], [3.303, 5.57, 6.254], [10.419, 5.235, 12.33], [5.41, 5.811, 7.644], [2.508, 6.942, 6.671], [5.493, 8.656, 11.52], [5.417, 2.41, 11.241], [7.682, 8.891, 9.218], [2.224, 7.022, 8.263], [3.272, 8.268, 6.178], [9.987, 6.098, 7.909], [8.67, 9.215, 6.469], [1.891, 0.118, 5.637], [8.491, 8.336, 10.514], [4.352, 3.371, 7.515], [7.658, 10.15, 12.188], [10.084, 5.055, 5.506], [0.534, 0.724, 6.341], [9.817, 4.36, 9.965], [1.067, 7.062, 5.959], [4.323, 5.733, 16.3], [3.449, 1.13, 20.149], [8.748, 9.251, 8.091], [8.274, 3.358, 5.097], [9.363, 3.619, 7.536], [5.638, 2.512, 8.103], [3.951, 3.091, 11.386], [6.304, 10.03, 11.268], [4.566, 6.455, 12.706], [0.524, 4.58, 11.003], [4.597, 10.316, 5.538], [0.81, 0.624, 7.97], [6.348, 6.304, 8.844], [2.552, 2.303, 11.138], [4.862, 7.123, 11.314], [2.168, 0.381, 8.86], [7.698, 5.417, 8.839], [7.178, 0.942, 19.89], [1.764, 5.299, 10.242], [0.128, 7.646, 18.611], [0.902, 4.069, 14.438], [7.025, 8.939, 20.168], [1.877, 0.824, 23.47], [1.872, 10.385, 19.852], [10.413, 9.896, 15.025], [3.626, 7.223, 23.902], [3.626, 10.03, 23.842], [7.125, 10.032, 23.85], [7.128, 1.973, 23.901], [3.626, 4.78, 23.848], [1.666, 3.68, 18.244], [7.166, 3.609, 20.175], [0.069, 6.152, 20.034], [8.866, 4.827, 21.894], [7.248, 6.12, 20.083], [8.875, 7.548, 22.086], [8.875, 0.826, 23.472], [5.375, 10.075, 21.889], [6.028, 4.278, 17.874], [8.889, 6.426, 18.194], [5.231, 0.126, 19.818], [0.099, 8.929, 20.274], [1.876, 6.075, 23.475], [4.005, 3.126, 16.668], [0.305, 8.03, 16.621], [8.865, 10.076, 21.888], [0.099, 3.641, 20.232], [7.124, 4.783, 23.856], [5.375, 4.827, 21.893], [5.377, 0.825, 23.474], [5.346, 0.895, 14.354], [5.575, 4.981, 19.776], [6.066, 7.964, 17.05], [3.626, 1.971, 23.9], [0.127, 3.411, 22.374], [0.099, 2.313, 18.294], [1.726, 4.988, 19.778], [1.874, 4.822, 21.892], [8.945, 3.561, 18.189], [3.628, 8.661, 22.371], [1.877, 2.296, 22.083], [5.376, 7.548, 22.089], [1.874, 10.071, 21.887], [3.711, 8.002, 18.223], [8.914, 4.963, 19.708], [0.124, 10.03, 23.84], [0.127, 7.223, 23.9], [3.638, 8.999, 20.154], [8.86, 8.904, 18.343], [0.127, 8.66, 22.37], [2.01, 1.036, 17.999], [7.126, 3.416, 22.377], [8.853, 10.275, 19.784], [7.128, 7.224, 23.903], [3.627, 3.412, 22.374], [0.116, 0.971, 19.843], [7.205, 2.344, 18.37], [0.128, 1.972, 23.899], [8.875, 6.077, 23.478], [5.379, 2.298, 22.088], [5.046, 6.755, 19.097], [7.222, 7.583, 18.641], [5.377, 6.076, 23.478], [8.876, 2.3, 22.086], [0.125, 4.781, 23.845], [6.093, 3.929, 15.273], [3.376, 2.471, 18.402], [3.656, 4.016, 19.995], [1.876, 7.545, 22.085], [0.18, 1.535, 16.378], [7.126, 8.665, 22.374], [5.214, 0.736, 11.537], [8.86, 1.034, 18.056], [3.376, 6.884, 14.551], [9.003, 8.084, 13.118], [4.771, 8.937, 14.45], [6.689, 2.329, 14.322], [2.513, 0.417, 14.912], [8.852, 0.506, 15.994], [1.737, 9.092, 18.353], [4.823, 9.898, 17.975], [3.061, 8.504, 16.334], [6.886, 1.232, 16.465], [9.281, 5.813, 14.754], [9.566, 7.796, 14.988], [5.845, 9.665, 15.991], [5.282, 1.924, 18.752], [3.741, 10.406, 13.437], [0.687, 1.9, 13.996], [7.842, 9.266, 15.555], [2.407, 9.035, 12.576], [8.658, 1.773, 14.435], [1.534, 9.858, 16.374], [6.441, 2.857, 12.374]]}, "structure_after_r2SCAN": {"cell_angstrom": [10.5, 10.5, 29.0], "elements": "O Si O O O O O O O O O O O Si Si Si O O Si Si O O O O Si Si O Si Si O Si O Si O O O O Si O Si Si O O O Si O O O O O Si O O O O O O O Si O Si O Si O O Si Si Si Si O O O Hf O O Hf Hf O O O O O O O O O O O O Hf O O O Hf O Hf O O O O O O Hf O Hf O O Hf Hf Hf O O Hf O O O Hf Hf O O O O Hf O Hf Hf O Hf O Hf O Hf O O Hf Hf O O O Hf O O O Hf O O Pm O O Zr O Zr O O O O O Zr Zr O Zr Pm O O O Zr O", "tags": "01100111000100001100110111110001100100111000001010010110000111100011001111121122222111212221111211212221112211212222112211212122112221122211121211111111111111111111111", "positions_angstrom": [[9.02, 7.674, 5.979], [0.122, 5.271, 13.955], [3.502, 7.323, 10.426], [6.569, 7.898, 8.588], [5.704, 0.952, 7.63], [2.382, 1.187, 12.386], [1.921, 6.336, 18.628], [2.614, 1.744, 9.635], [7.184, 9.766, 6.041], [5.627, 4.313, 5.413], [6.888, 3.154, 7.297], [1.132, 3.086, 11.421], [9.786, 10.264, 5.938], [10.114, 6.482, 6.317], [3.222, 9.884, 6.259], [6.782, 3.162, 5.669], [1.001, 6.614, 14.27], [10.343, 9.802, 11.738], [4.653, 4.762, 6.678], [9.652, 3.538, 5.953], [5.778, 6.181, 10.349], [0.938, 7.644, 10.629], [3.261, 10.345, 7.811], [5.823, 2.612, 9.698], [4.838, 4.144, 16.406], [2.103, 6.808, 9.854], [1.92, 9.884, 10.078], [8.881, 9.047, 11.875], [9.175, 4.836, 8.575], [6.327, 1.685, 5.178], [5.993, 0.391, 6.106], [6.815, 10.155, 9.747], [1.278, 9.077, 11.324], [0.166, 2.249, 5.812], [3.303, 5.57, 6.254], [10.438, 5.212, 12.319], [5.41, 5.811, 7.644], [2.508, 6.942, 6.671], [5.454, 8.619, 11.538], [5.369, 2.358, 11.227], [7.674, 8.891, 9.205], [2.224, 7.022, 8.263], [3.272, 8.268, 6.178], [9.987, 6.098, 7.909], [8.67, 9.215, 6.469], [1.891, 0.118, 5.637], [8.476, 8.305, 10.482], [4.352, 3.371, 7.515], [7.616, 10.085, 12.181], [10.084, 5.055, 5.506], [0.534, 0.724, 6.341], [9.803, 4.348, 9.964], [1.067, 7.062, 5.959], [4.121, 5.557, 16.206], [3.278, 0.854, 20.089], [8.748, 9.251, 8.091], [8.274, 3.358, 5.097], [9.363, 3.619, 7.536], [5.638, 2.512, 8.103], [3.91, 3.038, 11.445], [6.26, 9.987, 11.254], [4.526, 6.382, 12.697], [0.517, 4.546, 10.994], [4.597, 10.316, 5.538], [0.81, 0.624, 7.97], [6.348, 6.304, 8.844], [2.51, 2.259, 11.174], [4.827, 7.084, 11.321], [2.168, 0.381, 8.86], [7.698, 5.417, 8.839], [6.963, 0.71, 19.823], [1.758, 5.27, 10.236], [-0.123, 7.403, 18.554], [0.738, 3.852, 14.403], [6.781, 8.705, 20.116], [1.628, 0.564, 23.408], [1.676, 10.15, 19.804], [10.333, 9.765, 14.949], [3.377, 6.963, 23.84], [3.377, 9.77, 23.781], [6.876, 9.772, 23.789], [6.879, 1.714, 23.839], [3.378, 4.521, 23.786], [1.436, 3.415, 18.206], [6.882, 3.363, 20.105], [-0.17, 5.888, 19.974], [8.618, 4.568, 21.832], [7.009, 5.887, 20.028], [8.626, 7.289, 22.025], [8.627, 0.567, 23.411], [5.126, 9.816, 21.827], [5.743, 4.011, 17.84], [8.662, 6.167, 18.148], [5.059, -0.201, 19.735], [-0.141, 8.669, 20.217], [1.628, 5.815, 23.413], [3.735, 2.96, 16.603], [0.066, 7.901, 16.599], [8.617, 9.816, 21.827], [-0.152, 3.382, 20.175], [6.876, 4.523, 23.794], [5.127, 4.567, 21.832], [5.129, 0.566, 23.412], [5.294, 0.742, 14.232], [5.343, 4.771, 19.716], [6.223, 7.637, 16.743], [3.377, 1.711, 23.839], [-0.122, 3.152, 22.313], [-0.134, 2.086, 18.266], [1.475, 4.713, 19.726], [1.625, 4.563, 21.83], [8.7, 3.307, 18.142], [3.38, 8.401, 22.31], [1.628, 2.037, 22.021], [5.128, 7.288, 22.027], [1.625, 9.812, 21.826], [3.393, 7.712, 18.182], [8.659, 4.718, 19.649], [-0.125, 9.771, 23.778], [-0.122, 6.963, 23.839], [3.392, 8.714, 20.1], [8.622, 8.652, 18.31], [-0.122, 8.4, 22.309], [1.851, 0.773, 17.944], [6.878, 3.157, 22.316], [8.637, 10.031, 19.727], [6.879, 6.965, 23.841], [3.378, 3.152, 22.312], [-0.084, 0.718, 19.794], [6.968, 2.07, 18.276], [-0.121, 1.712, 23.838], [8.626, 5.817, 23.416], [5.13, 2.039, 22.027], [4.873, 6.538, 18.908], [6.997, 7.34, 18.542], [5.129, 5.816, 23.417], [8.628, 2.04, 22.025], [-0.124, 4.521, 23.784], [5.903, 3.729, 15.254], [3.188, 2.234, 18.336], [3.433, 3.758, 19.936], [1.628, 7.286, 22.023], [0.039, 1.375, 16.334], [6.877, 8.406, 22.313], [5.159, 0.692, 11.482], [8.675, 0.778, 17.998], [3.298, 6.782, 14.485], [9.006, 7.978, 13.028], [4.598, 8.785, 14.454], [6.612, 2.199, 14.262], [2.392, 0.285, 14.923], [8.753, 0.372, 15.89], [1.518, 8.841, 18.321], [4.816, 9.404, 17.942], [2.859, 8.28, 16.303], [6.779, 1.039, 16.362], [9.221, 5.705, 14.687], [9.396, 7.674, 14.923], [5.8, 9.373, 15.927], [5.056, 1.506, 18.52], [3.635, 10.323, 13.442], [0.599, 1.718, 13.999], [7.797, 9.137, 15.381], [2.329, 8.965, 12.554], [8.602, 1.658, 14.365], [1.376, 9.683, 16.338], [6.414, 2.788, 12.35]]}, "notes_on_the_results": {"known_limit": "Where our DFT code holds a lanthanide's 4f shell in the core, it uses pslibrary's PAW files with an added f projector. That projector was set by agreement with VASP, so a repeat in VASP isn't wholly independent. "}, "run_times": ["melt and quench of 2 cells with the learned potential PET-MAD, 64 runs (167 atoms): 2,367 to 5,759 s each on 4 vCPUs (AMD EPYC, Intel Xeon).", "r²SCAN relaxation in our DFT code, 127 runs (167 atoms): 127 to 958 s each on 16 vCPUs (AMD EPYC, Intel Xeon).", "HSE06 single point in our DFT code, 4 runs (167 atoms): 510 to 1,216 s each on 16 vCPUs (AMD EPYC, Intel Xeon)."]}